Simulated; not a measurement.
{"property": "capture of carriers at a defect's level", "host": "θ-Al₂O₃", "formula": "Al2O3", "space_group": "C2/m", "defect": "Si on a site of Al", "symbol": "Si_Al", "level": "(0/-1)", "lies_on": "site 1 of Al's 2 kinds (4 O at a mean 1.77 Å in the crystal)", "series": ["Capture at the levels of Si_Al in θ-Al₂O₃", "Capture at the (0/-1) level of Si_Al in θ-Al₂O₃, alone and with a neighbouring defect", "Capture at the (0/-1) level of defects on a site of Al in θ-Al₂O₃", "Capture at the (0/-1) level of Si on a cation's site, in several hosts"], "method": "Every value is calculated by DFT, and not measured, in our plane-wave PAW DFT code. Each is under its method's name: the screened hybrid HSE06; DD-r²SCAN, which is r²SCAN with a share of 1/ε∞ = 0.332 of unscreened exact exchange; the middle-range hybrid HISS; or plain r²SCAN, whose gap is too narrow. The cell has 190 sites, on r²SCAN's lattice, with one mean-value k-point and smooth cutoffs centred on 510 eV (HSE06 and HISS) and 540 eV (DD-r²SCAN and r²SCAN). Each charge's start came from a search of many sites, shapes and spins in r²SCAN and HSE06, on an earlier build. HSE06 relaxed those starts. To find two states that a downhill path joins, one charge's structure is then given the other charge and relaxed. Each method relaxed both states at those spins, and followed each along the line through the minima, with closed shells kept unpolarised. Lower electronic states were searched for at both minima's structures, and not at the other points. The points take a looser SCF tolerance than the default, which moved a test's energy by under 0.2 meV. Where the carrier leaves its orbital on the defect, the difference of the two curves is extended as a straight line. Levels have Kumagai and Oba's correction (Phys. Rev. B 89, 195205), and count from that method's own band edges. The ions beyond the cell are added, as a second vibration that a point charge displaces, to the relaxation energies, Huang–Rhys factors, light, barriers and cross-sections. Cross-sections follow Alkauskas, Yan and Van de Walle (Phys. Rev. B 90, 075202), on each method's anharmonic curves. All take HSE06's electron–phonon coupling with the bands within 26 meV of the edge, uncorrected for the cell's charge, and a point charge's Sommerfeld factor at HSE06's harmonic mean mass. That analysis is by our own code. There is no spin–orbit coupling, dispersion term, vibrational entropy or narrowing of the gap by vibrations.", "lab_check": {"result": "This kind missed most of the marks that were set before it was compared with measurements. Only its levels passed. The figures are HSE06's, mostly for Si, Ge and GaN, and no gate oxide or silicon nitride was checked.", "levels": "Passed in HSE06 and DD-r²SCAN, and missed in the other two. 55 of 57 were found, and missed by 0.13 eV on average (10% of the gap), and by up to 0.67. DD-r²SCAN's missed by 0.13, HISS's by 0.18 and r²SCAN's by 0.28. Differences within a host missed by 0.14 eV, which is 90% of their mean size, though those over 0.2 eV had the right sign in 93% of pairs. The only three in oxides (Ga₂O₃ and ZnO) were all about 0.4 eV too shallow (34 to 71% of their depth). HSE06's gaps of GaN and AlN are 8% too narrow, and the other hybrids' 5 to 16% too wide. Oxides' gaps may be further off.", "relaxation_energies": "Missed. 20 were too large by 0.17 eV on average (53% of the measured mean), as an offset and not a factor, and the other hybrids' were larger still. In GaN about 0.07 eV of that comes from how the measured ones are defined. Changes within a host were good to 28%, and those over 0.1 eV had the right sign in 96% of pairs. Ten phonon energies were 37% too low, largely as they leave out the ions beyond the cell.", "light": "Missed. All 16 energies were too low, by 0.45 eV on average (17%; DD-r²SCAN's missed by 12% and HISS's by 11%) and by up to 1.3 in ZnO, though changes over 0.2 eV within a host all had the right sign. Ten widths in GaN were within 11% on average, but their order was unreliable.", "cross_sections": "Missed badly. 30 of 44 got a value. The 16 that release under three times their relaxation energy were off by a median factor of 10, and by up to 10⁵. The other 14 were off by a median factor of about 6,000, and by up to 10¹⁰ or more, nearly all too low, as were all 7 at attractive centres.", "barriers": "Missed. The cross-sections' own had a value for only 11, which missed by 0.02 eV on average, or as much as their size. Of the 16 classical barriers on the curves, 8 were under 0.1 eV, and the rest were 0.12 to 2.3 eV. So a high barrier or a small cross-section here doesn't show that the real capture is slow."}, "known_error": "A random sample, of 69 levels of 25 defects, was repeated in HSE06 in a cell about twice as large, at one k-point. In gaps over 2 eV the levels moved by 0.3% of the gap on average, the relaxation energies by 1.5% of their mean and the barriers by 5% of theirs. In narrower gaps those were 1.3%, 7% and 27%, the last mostly in a few cases. Cross-sections typically moved under twofold, but at worst by over 10⁵ (in Ge). By the later, fuller set of those repeats, about one in nine distances between the minima, and one in seven Huang–Rhys factors, moved by 10% or more. Searching 26 crossings in all coordinates changed their barriers by about 20% of their mean, and lowered 5 by over 0.1 eV. In a small cell, VASP's HSE06 repeated 172 sums of the two relaxation energies to 0.3% of their mean in the wider gaps, and to 0.5% in the narrower. In one more it ended in another electronic state, and was 55% higher. A barrier that rests on an extended curve is rough. Searching 61 defects again, with three times the random moves, found a lower state at 7 of their 183 stable charges (4%).", "definitions": "Q is the mass-weighted distance along the straight line from the higher charge's minimum (x = 0) to the lower's (x = 1). A charge's relaxation energy is its energy at the other's structure above its own minimum. Its phonon energy is from the cell's curvature along Q about that minimum, and its Huang–Rhys factor counts the phonons in its relaxation. A barrier on the curves is the least classical energy at which the two states meet, with the carrier at its band's edge. Tunnelling or a crossing off the line can make a real activation energy far lower, and a repulsive centre's field adds to it. Marcus's is (released − λ)²/4λ, for the mean relaxation energy λ, where the two are within twofold. A capture is inverted if it releases more than the final charge's relaxation energy. Light's energies are vertical ones, between the level and that band's edge. They're given where they lie in the gap and both charges keep the carrier on the defect, and don't show that it glows. A width is at half height, for a Gaussian. It takes one vibration along the line for all those in the cell, and so is narrower than they would give wherever soft and stiff ones both take part. A cross-section is for direct capture by many phonons alone, into one final structure, and is the coefficient over √(3kT/m), with the density-of-states mass. It leaves out capture through excited or hydrogen-like states, other vibrations, Auger capture and light, so a real one can be far larger. The carrier is taken to be in its band, though many oxides trap holes by themselves. A host's atom between the sites, with an empty site beside it, has sometimes just swung aside by about 1 Å, with its bonds whole. A small v is a vacancy.", "notes_with_values_in_HSE06_unless_they_name_another_method": ["Some of these results are doubtful; see the notes after them."], "band_gap_eV": {"HSE06": 6.58, "DD-r²SCAN": 8.65, "HISS": 7.84, "r²SCAN": 5.57}, "level_above_valence_band_eV": {"HSE06": 6.12, "DD-r²SCAN": 7.55, "HISS": 7.0, "r²SCAN": 5.39}, "distance_between_the_minima_u½Å": {"HSE06": 1.69, "DD-r²SCAN": 1.72, "HISS": 1.7, "r²SCAN": 1.66}, "longest_move_of_an_atom_Å": {"HSE06": 0.15, "DD-r²SCAN": 0.15, "HISS": 0.15, "r²SCAN": 0.15}, "part_of_each_relaxation_energy_from_ions_beyond_the_cell_eV": 0.37, "states": [{"charge": 0, "net_spin_μB": 1, "structure_in_HSE06": "One Si lies on a 4-fold site of Al, with 4 O at 1.69 to 1.75 Å.", "relaxation_energy_eV": {"HSE06": 1.94, "DD-r²SCAN": 2.07, "HISS": 2.09, "r²SCAN": 1.89}, "phonon_energy_meV": {"HSE06": 66, "DD-r²SCAN": 69, "HISS": 69, "r²SCAN": 65}, "Huang_Rhys_factor": {"HSE06": 27.0, "DD-r²SCAN": 28.0, "HISS": 28.0, "r²SCAN": 27.0}}, {"charge": -1, "net_spin_μB": 0, "structure_in_HSE06": "One Si lies 0.38 Å from a 4-fold site of Al, with 4 O at 1.75 to 1.90 Å and 1 Al at 2.32 Å.", "relaxation_is_a_rough_one_from_an_extended_curve_in": "HSE06 and r²SCAN", "relaxation_energy_eV": {"HSE06": 1.6, "DD-r²SCAN": 1.78, "HISS": 1.84, "r²SCAN": 1.41}, "phonon_energy_meV": {"HSE06": 69, "DD-r²SCAN": 71, "HISS": 73, "r²SCAN": 68}, "Huang_Rhys_factor": {"HSE06": 21.0, "DD-r²SCAN": 23.0, "HISS": 24.0, "r²SCAN": 19.0}}], "electron_capture": {"reaction": "Si_Al(0) + e⁻ → Si_Al(-1)", "centre": "neutral", "energy_released_eV": {"HSE06": 0.46, "DD-r²SCAN": 1.1, "HISS": 0.83, "r²SCAN": 0.18}, "barrier_on_the_curves_eV": {"DD-r²SCAN": 0.09}, "Marcus's_barrier_eV": {"HSE06": 0.24, "DD-r²SCAN": 0.09, "HISS": 0.16, "r²SCAN": 0.33}, "absorbed_light_that_frees_the_carrier_eV": {"HSE06": 2.4, "DD-r²SCAN": 3.18, "HISS": 2.93, "r²SCAN": 2.07}, "direct_multiphonon_cross_section_at_300_K_cm²": {"HSE06": 1e-16, "DD-r²SCAN": 2.2e-14, "HISS": 1.3e-15, "r²SCAN": 2.9e-18}, "its_range_among_the_hybrids_in_decades": 2.3, "in_HSE06": {"coupling_eV_per_u½Å": 0.3, "coupling_taken_at": "Si_Al(-1)", "Sommerfeld_factor_at_300_K": 1.0, "coefficient_at_300_K_cm³_per_s": 1.9e-09, "cross_section_cm²": {"150 K": 3e-17, "450 K": 3.9e-16}, "its_activation_energy_near_300_K_eV": 0.08}}, "hole_capture": {"reaction": "Si_Al(-1) + h⁺ → Si_Al(0)", "centre": "attractive", "energy_released_eV": {"HSE06": 6.12, "DD-r²SCAN": 7.55, "HISS": 7.0, "r²SCAN": 5.39}, "barrier_on_the_curves_eV": {"HSE06": "over 2.5", "DD-r²SCAN": "over 2.5", "HISS": "over 2.5"}, "Marcus's_barrier_eV": {"HSE06": "over 2.5", "DD-r²SCAN": "over 2.5", "HISS": "over 2.5", "r²SCAN": 2.12}, "emitted_light_eV": {"HSE06": 4.18, "DD-r²SCAN": 5.47, "HISS": 4.91, "r²SCAN": 3.5}, "its_width_at_0_K_eV": {"HSE06": 0.9, "DD-r²SCAN": 0.93, "HISS": 0.94, "r²SCAN": 0.9}, "doubts_on_the_cross_section": "In HSE06 the capture releases over three times its relaxation energy, where one vibration gives far too little, and other routes usually take over. An attractive centre often captures much faster through its hydrogen-like states.", "direct_multiphonon_cross_section_at_300_K_cm²": {"HSE06": "under 1e-24", "DD-r²SCAN": "under 1e-24", "HISS": "under 1e-24", "r²SCAN": "under 1e-24"}, "in_HSE06": {"coupling_eV_per_u½Å": 0.013, "coupling_taken_at": "Si_Al(-1)", "Sommerfeld_factor_at_300_K": 39.0}}, "agreement_between_methods": {"the_level_lies": {"in the gap's upper half": "HSE06, DD-r²SCAN, HISS and r²SCAN"}, "the_lower_barrier_on_the_curves_is": {"the electron's": "HSE06, DD-r²SCAN, HISS and r²SCAN"}, "the_electron's_capture_is": {"not inverted": "HSE06, DD-r²SCAN, HISS and r²SCAN"}, "the_hole's_capture_is": {"inverted": "HSE06, DD-r²SCAN, HISS and r²SCAN"}, "range_of_λ_among_the_hybrids_as_percent_of_its_mean": 11}, "atoms_in_HSE06": {"orbital_that_takes_the_carrier": "By Löwdin's projections at x = 0.5 and one k-point, which can make like atoms differ, it has 35% on Si1 (mostly p), 18% on Al1 (mostly p), 9% on O2 (mostly p), 7% on O4 (mostly p) and 6% on O1 (mostly p), and 3% on the half of the atoms that is furthest from the defect.", "bonds_and_near_distances_that_change_most_Å_from_0_to_-1": ["Al1–Si1 2.553 → 2.318", "O4–Si1 1.750 → 1.901", "O3–Si1 1.737 → 1.845", "Al3–O4 1.986 → 1.886", "O2–Al2 1.823 → 1.745", "Al1–O5 1.814 → 1.886"], "columns": "atom | place at x = 0, in Å from the defect's middle | move to x = 1, in Å | moments at x = 0 and 1, in μB | Bader charges likewise", "nearest_atoms": ["Si1 | 0.00 0.00 0.00 | -0.04 0.14 -0.04 | 0.34 0.00 | 2.67 1.89", "O1 | -0.25 -0.24 -1.66 | 0.04 -0.04 -0.08 | 0.08 0.00 | -1.72 -1.73", "O2 | 1.17 1.17 0.36 | 0.13 0.02 0.01 | 0.12 0.00 | -1.76 -1.72", "O3 | 0.91 -1.45 0.28 | -0.01 0.04 0.00 | 0.00 0.00 | -1.70 -1.70", "O4 | -1.17 -0.26 1.28 | -0.07 -0.04 0.10 | 0.08 0.00 | -1.73 -1.73", "Al1 | 0.02 2.55 0.02 | -0.04 -0.10 -0.01 | 0.16 0.00 | 2.52 2.50", "Al2 | 2.97 1.24 0.65 | 0.06 0.01 -0.02 | 0.02 0.00 | 2.59 2.58", "Al3 | -1.34 -1.68 2.66 | -0.02 0.01 0.01 | 0.01 0.00 | 2.59 2.59", "O5 | 0.99 4.05 0.32 | 0.00 -0.04 -0.01 | 0.00 0.00 | -1.72 -1.71"]}, "curves_in_HSE06": {"columns": "x | Q in u½Å | the cell's energy in eV above its own minimum, of Si_Al(0) | of Si_Al(-1). Brackets mark a point that the curve leaves out, as one charge's electrons are changing their state there or before it, and a dash one that wasn't obtained.", "points": ["-3.19 | -5.40 | (7.702) | –", "-1.22 | -2.06 | (0.791) | (1.889)", "-0.66 | -1.11 | 0.534 | (1.793)", "-0.30 | -0.51 | 0.130 | (1.525)", "0.00 | 0.00 | 0.000 | (1.129)", "0.25 | 0.42 | 0.095 | 0.736", "0.50 | 0.85 | 0.386 | 0.363", "0.75 | 1.27 | 0.877 | 0.097", "1.00 | 1.69 | 1.571 | 0.000", "1.30 | 2.20 | 2.691 | 0.157", "1.59 | 2.69 | 4.025 | 0.611", "1.89 | 3.19 | 5.675 | 1.409", "2.19 | 3.70 | 7.675 | 2.610"]}, "host_crystal": {"primitive_cell_Å": ["0.0000 2.9100 0.0000", "-1.3533 0.0000 5.4554", "5.9045 -1.4550 -0.0128"], "supercell_matrix": [[4, -1, 0], [1, -1, -2], [3, 2, 1]], "nearest_image_Å": 12.9, "means_over_directions_in_r²SCAN": {"optical_permittivity": 3.01, "static_permittivity": 8.41, "mean_longitudinal_optical_phonon_meV": 105}, "masses_of_one_band_and_valley_in_HSE06": {"electron": {"density_of_states": 0.38, "harmonic_mean": 0.38}, "hole": {"density_of_states": 6.6, "harmonic_mean": 4.1}}}, "notes_on_the_results": {"notes_with_values_in_HSE06_unless_they_name_another_method": ["Si_Al(0) is never the lowest charge (a negative U), by at least 0.07 eV: +1 and -1 are equal at 6.19 eV from the valence band's edge.", "At the other charge's structure Si_Al(-1) has a lower electronic state than the one whose values are given: by 0.11 eV in DD-r²SCAN (net spin 0 μB) and 0.08 eV in HISS (net spin 0 μB)."]}, "run_times": ["HSE06 relaxation and search for lower electronic states in our DFT code, 3 runs (190 atoms): 19 to 29 s each on one H100.", "HSE06 in our DFT code: both charges' relaxations, the points of both curves, and the searches for lower electronic states (190 atoms): 168 s on one H100.", "HSE06 relaxation of the perfect supercell, and band edges in the primitive cell, in our DFT code (190 atoms): 13 s on one H100.", "HSE06 electron–phonon couplings with the band edges in our DFT code (190 atoms): 112 s on one H100.", "DD-r²SCAN in our DFT code: both charges' relaxations, the points of both curves, and the searches for lower electronic states (190 atoms): 227 s on one H100.", "DD-r²SCAN relaxation of the perfect supercell, and band edges in the primitive cell, in our DFT code (190 atoms): 14 s on one H100.", "HISS in our DFT code: both charges' relaxations, the points of both curves, and the searches for lower electronic states (190 atoms): 240 s on one H100.", "HISS relaxation of the perfect supercell, and band edges in the primitive cell, in our DFT code (190 atoms): 23 s on one H100.", "r²SCAN in our DFT code: both charges' relaxations, the points of both curves, and the searches for lower electronic states (190 atoms): 822 s on 32 vCPUs (AMD EPYC 9755).", "r²SCAN relaxation of the perfect supercell, and band edges in the primitive cell, in our DFT code (190 atoms): 19 s on 32 vCPUs (AMD EPYC)."]}